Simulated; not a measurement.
{"formula": "LaMgGa2", "space_group": "Pnma", "property": "electric field gradients and quadrupole couplings", "method": {"name": "r²SCAN", "program": "dft", "known_error": "In our tests on 74 crystals, 83 quadrupole couplings of various elements lay typically 10% from the measured ones, and within 25% four times in five, though small ones can be far off."}, "notes": ["The gradients are for atoms at rest. Vzz is the tensor's principal value of largest size. A coupling is the size of eQVzz/h, for the isotope's tabulated quadrupole moment Q (Stone, IAEA, INDC(NDS)-0833, 2021). A site's number counts its element's sites in the structure's order."], "caution": "Some of these results are doubtful; see the notes after them.", "structure": {"cell": {"a": 7.311, "b": 4.418, "c": 11.692}, "sites": [["La", "4c", 0.1363, 0.25, 0.1423], ["Mg", "4c", 0.1344, 0.25, 0.4423], ["Ga", "4c", 0.0325, 0.25, 0.6675], ["Ga", "4c", 0.1833, 0.25, 0.8573]], "relaxed_in": "r²SCAN", "starting_structure": "a calculated one from the Alexandria database"}, "values": {"sites": {"La": {"Vzz_1e21_V_per_m2": -2.54, "asymmetry": 0.94, "isotope": "139La", "quadrupole_coupling_size_MHz": 12.6, "highest_NQR_line_MHz": 2.45}, "Mg": {"Vzz_1e21_V_per_m2": 0.61, "asymmetry": 0.6, "isotope": "25Mg", "quadrupole_coupling_size_MHz": 2.92, "highest_NQR_line_MHz": 0.824}, "Ga1": {"Vzz_1e21_V_per_m2": -2.1, "asymmetry": 0.69, "Vzz_axis": "at 70° to its shortest bond (to Ga)", "isotope": "69Ga", "quadrupole_coupling_size_MHz": 8.69, "highest_NQR_line_MHz": 4.68}, "Ga2": {"Vzz_1e21_V_per_m2": -1.45, "asymmetry": 0.12, "Vzz_axis": "at 77° to its shortest bond (to Ga)", "isotope": "69Ga", "quadrupole_coupling_size_MHz": 6.01, "highest_NQR_line_MHz": 3.01}}}, "ground_state": {"method": "r²SCAN", "program": "dft", "energy_above_hull_meV_per_atom": 29, "magnetic_order": "none"}, "notes_on_the_results": {"notes": ["At Ga2, a coarser mesh of k-points changes the gradient by 5%.", "By Löwdin's projections, Ga1's p orbital along the axis of Vzz holds 0.96 electrons, and the two across it 0.90 each on average; Ga2's p orbital along the axis of Vzz holds 0.87 electrons, and the two across it 0.87 each on average. These counts move charge from anions to cations, so they compare only between sites with like neighbours, and to about 0.03 electron. In our tests an imbalance of under 0.2 electron followed the gradient poorly.", "At La and Mg, a coarser mesh of k-points may change the gradient by up to a quarter, or by 0.04 × 10²¹ V/m² where it is small.", "Where the asymmetry is near 1, Vzz's sign and axis say little."]}, "run_times": {"this_property": ["r²SCAN single point with electric field gradients, 2 runs (16 atoms): 19 s (240 k-points) and 28 s (480 k-points) on 16 vCPUs (Intel Xeon).", "r²SCAN single point (16 atoms, 240 k-points): 31 s on 16 vCPUs (Intel Xeon).", "Together these used 21 vCPU-minutes."]}}